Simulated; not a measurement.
{"formula": "Ir6ZnGa5", "space_group": "Cmmm", "property": "relaxed structure and formation energy", "method": {"name": "r²SCAN", "program": "our DFT code", "known_error": "On alloys and other crystals with few anions or none in our tests, it missed measured formation enthalpies by 0.05 eV per atom and volumes by 1.5% on average. Its competing phases and elements may have used any of our builds. Put on one zero, their energies agreed within 0.13 meV per atom in nine of ten, but about one magnetic run in fifty ended in another state."}, "notes": ["A learned potential took the relaxation's first steps, and DFT finished it. No distortion of lower symmetry was looked for, except any that an order of spins or orbitals brings, so the crystal may be unstable against one.", "The values with spin–orbit coupling rest on a further run, with no atom moved. All the others leave it out. In our tests on six compounds, our DFT code and VASP differed by 0.01 eV per atom on average in the coupling's effect on the formation energy.", "The hull is built from a list of measured and predicted phases of these elements, in the same method. Most of those were relaxed by a learned potential and then loosely by DFT, which in a few left the potential's cell as it was.", "In our tests the cohesive energies of 22 transition metals missed by 0.4 eV per atom on average, and a compound carries its elements' errors in proportion.", "The states at the Fermi level are averaged over about 0.1 eV.", "A label such as Ir1 counts that element's sites, in the structure's order.", "The formation energy is relative to fcc Ir, hcp Zn and α-Ga."], "structure": {"cell": {"a": 4.267, "b": 12.807, "c": 6.035}, "sites": [["Ir", "4k", 0, 0, 0.2544], ["Ir", "8n", 0, 0.3316, 0.2503], ["Zn", "2b", 0.5, 0, 0], ["Ga", "2c", 0.5, 0, 0.5], ["Ga", "4i", 0, 0.1634, 0], ["Ga", "4j", 0, 0.1669, 0.5]], "relaxed_in": "r²SCAN", "before_relaxation": {"source": "a guess, made by putting other elements into a known structure and scaling its cell", "space_group": "Cmmm", "cell": {"a": 4.303, "b": 12.898, "c": 6.083}, "sites": [["Ir", "4k", 0, 0, 0.255], ["Ir", "8n", 0, 0.3314, 0.2507], ["Zn", "2b", 0.5, 0, 0], ["Ga", "2c", 0.5, 0, 0.5], ["Ga", "4i", 0, 0.1633, 0], ["Ga", "4j", 0, 0.1668, 0.5]]}}, "values": {"formation_energy_eV_per_atom": -0.45, "energy_above_hull_meV_per_atom": 0, "cohesive_energy_eV_per_atom": 5.32, "band_gap_eV": 0.0, "states_at_fermi_level_per_eV_per_atom": 0.14, "unenhanced_sommerfeld_coefficient_mJ_per_K2_per_mol_of_atoms": 0.34, "density_g_per_cm3": 15.78, "volume_Å3_per_atom": 13.74, "magnetic_order": "none", "formation_energy_with_spin_orbit_eV_per_atom": -0.424, "band_gap_with_spin_orbit_eV": 0.0, "states_at_fermi_level_with_spin_orbit_per_eV_per_atom": 0.11, "dimensions_of_bonding": 3, "is_polar": false, "nearest_neighbours_Å": {"Ir–Ga": 2.59, "Ir–Zn": 2.63}, "neighbours": {"Ir1": "6 Ga at 2.60 Å, 2 Zn at 2.63 Å and 6 Ir (1 at 2.96, 4 at 3.03 and 1 at 3.07 Å)", "Ir2": "7 Ga (1 at 2.59, 4 at 2.61 and 2 at 2.63 Å), 1 Zn at 2.63 Å and 6 Ir at 2.99 to 3.03 Å", "Zn": "8 Ir at 2.63 Å and 6 Ga (4 at 2.99 and 2 at 3.02 Å)", "Ga1": "8 Ir (4 at 2.60 and 4 at 2.63 Å), 2 Zn at 3.02 Å and 4 Ga at 3.02 Å", "Ga2": "8 Ir (2 at 2.60, 4 at 2.61 and 2 at 2.63 Å), 2 Zn at 2.99 Å and 4 Ga (2 at 3.02 and 2 at 3.08 Å)", "Ga3": "8 Ir (2 at 2.59, 2 at 2.60 and 4 at 2.61 Å) and 6 Ga (2 at 3.01 and 4 at 3.02 Å)"}, "lowest_mixture_of_other_formulas": [{"formula": "Ir4ZnGa3", "space_group": "P4/mmm", "share_of_atoms": 0.667, "formation_energy_eV_per_atom": -0.448, "structure_is_from": "Alexandria"}, {"formula": "IrGa", "space_group": "C2/m", "share_of_atoms": 0.333, "formation_energy_eV_per_atom": -0.441, "structure_is_by_analogy": true}], "energy_above_that_mixture_meV_per_atom": -4}, "notes_on_the_results": {"notes": ["The IrGa in the mixture lies 11 meV per atom below a measured form, which is in space group Pm-3m (COD 1523837).", "Another structure of this formula, one from Alexandria in space group Immm, is level with the crystal, and has nearly the same volume.", "No lower state came from starting with parallel spins."]}, "run_times": {"relaxation_and_ground_state": ["The learned potential PET-MAD, first guess at the structure, which DFT may not use (12 atoms): 10 s on 4 vCPUs (Intel Xeon).", "Our DFT code, r²SCAN single point, 5 runs (12 atoms): from 9 s (192 k-points, light settings) to 36 s (540 k-points) on 4 vCPUs, summing to 93 s.", "Our DFT code, r²SCAN relaxation, 2 runs (12 atoms, 4 steps): 13 s (216 k-points) and 22 s (540 k-points) on 16 vCPUs (Intel Xeon).", "Our DFT code, r²SCAN single point with band energies (12 atoms, 270 k-points, bands at 238 k-points): 29 s on 16 vCPUs (Intel Xeon).", "Our DFT code, r²SCAN single point with density of states (12 atoms, 144 k-points, 1,152-point k-mesh for the density of states): 6 s on 16 vCPUs (AMD EPYC).", "Our DFT code, r²SCAN+SOC single point with density of states (12 atoms, 144 k-points, 1,152-point k-mesh for the density of states): 44 s on 16 vCPUs (Intel Xeon).", "Together these used 37 vCPU-minutes."]}}